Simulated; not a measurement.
{"step": "MoP(PF3)4* → MoP(PF3)3* + PF3*", "face": "β-Mo₂N(001)", "about": "Part of a network of reactions for the thermal atomic layer deposition of Mo2N on itself. The slab was cut from the crystal at rev-vdW-DF2's lattice (a = 4.244, c = 7.987 Å), and is 10.3 Å thick, with its lowest 67% of atoms held and Mo and N outermost. In rev-vdW-DF2 it had the lowest surface energy of 12 endings with the film's own formula, of 8 low-index faces that aren't polar, each in its smallest cell. In rev-vdW-DF2's tests of this slab with Cl, CO and an adatom, a finer k-mesh than the energies' moved an energy of adsorption by up to 0.03 eV (1.3%), a wider cell (where the site was the same) by 0.01 eV (0.4%), and more held layers by 0.01 eV (0.6%), where the percentages are of those energies' mean size. In rev-vdW-DF2 3.5% of the bulk crystal's phonon modes are imaginary, down to 125i cm⁻¹, so it may distort, though this slab didn't. By that functional's static energies this ending would take up more N wherever the film is stable, so a lone fragment here binds to a face that would probably be partly covered. Vibrations are taken on a rigid slab, so by the reduced mass the stretch of a bond to one of its N, other than H's, can be a quarter or more too low. The film is taken to be this form of the crystal, though it may grow in another, or be amorphous.", "method": "Plane-wave PAW DFT in our DFT code. rev-vdW-DF2 made the structures and vibrations, from starts that learned potentials proposed, and r²SCAN+rVV10, optB88-vdW and RPBE are single points on those structures. optB88-vdW is close kin to rev-vdW-DF2, so their agreement shows little, and RPBE has no dispersion, so it binds large fragments too weakly. A star marks what is adsorbed. Each fragment is alone in its cell on a clean face, where a film that grows is crowded and rough. Energies are electronic, with no zero-point energy unless they say so. The slab is Mo108N54, with its lowest 108 atoms held, in a cell of 1.62 nm² by 30 Å, with a dipole correction. Its k-mesh is 2×2 shifted for structures and 2×2 shifted for energies, which are extrapolated from a Gaussian smearing of 0.2 eV. Each energy had a search for lower electronic states. rev-vdW-DF2's also tested for a magnet, and the other methods have spin only where it found one. Wavenumbers are with the slab held still, so by the reduced mass the stretch of a bond to one of its atoms is too low, by up to about half where that atom is much the lighter. Reactants and products are each at their lowest found, and apart, from runs that aren't among those timed here. Atoms count as bonded within 1.22 times the sum of their covalent radii plus 0.1 Å, and hollows of different stacking aren't told apart.", "search": "The learned potential PET-MAD began 36 scans and 80 guesses with the bonds half made, and refined the lowest, which it also tried at 24 other places. Another learned potential climbed from 32 copies of the lowest tops. DFT tried 1 of the lowest paths, and a lower one may exist. Moves between sites and conformers are taken to be faster than the step. One calculator jumped between all these structures, which is the likely cause of any warning on its trajectory's energy.", "known_errors": ["Against 15 barriers of small molecules on Ru, Rh, Ir and NiAl, derived from measurements (three are those of functionals that match molecular beams, one of them RPBE), the mean absolute error was 0.41 eV (46% of the mean size) in rev-vdW-DF2, 0.50 (55%) in r²SCAN+rVV10, 0.35 (39%) in optB88-vdW and 0.16 (18%) in RPBE. On average rev-vdW-DF2 put the 7 from the gas 0.56 eV (77%) too low, the 5 splittings on the surface 0.29 eV (31%) too low and the 3 recombinations 0.28 eV (22%) too high. In rev-vdW-DF2, 29 differences between them of over 0.2 eV (0.87 on average) were 58% off, and 86% had the right sign. So rev-vdW-DF2 missed our pass mark (0.2 eV and 25%, with differences under 50% off and 85% right in sign). RPBE met it. Trends between faces are barely tested. No measured case had a halogen, a precursor or a large ligand, or was on Mo or a silicide.", "In all 26 whole reactions that were checked against tabulated enthalpies (of metal halides, carbonyls and RuO₄), all four methods put the way from the gaseous precursor to the film too far uphill, by a mean 1.6 to 1.9 eV a molecule (47% to 57% of the mean size). Their spread doesn't show this error, and how it's shared among the steps is unknown.", "A random 162 steps were searched again on PET-MAD alone, about three times as hard and from another seed. In rev-vdW-DF2 its top was over 0.1 eV lower (about 14% of a typical barrier) in 24, and that much higher in 11. Only 10 of the lower ones were converged saddles that lead to the products, and those were at most 0.5 eV lower.", "As a test of the program alone, VASP made r²SCAN+rVV10 single points on the same structures for 1099 steps of smaller fragments without spin. Its barriers differed from our DFT code's by a mean 0.004 eV (0.6% of their mean size), and by at most 0.03."], "outcome": "The top is a saddle that was converged on DFT's forces, with a negative curvature along its mode. DFT relaxations from its two sides gave the structures before and after it. Those could stop at 0.05 eV/Å, so either may be a shelf and no true minimum. The Mo–P distance is already 3.25 Å in the minimum before this saddle, which is past what counts as a bond. ", "top_above_the_reactants_eV": {"r²SCAN+rVV10": 0.25, "optB88-vdW": 0.06, "RPBE": 0.2}, "reaction_energy_eV": {"rev-vdW-DF2": -1.2, "r²SCAN+rVV10": -1.2, "optB88-vdW": -1.15, "RPBE": -1.43, "range": "0.28 eV, 22% of their mean size (0.05 eV without RPBE)", "signs": "agree"}, "rates": {"about": "By transition-state theory, at kT/h over the highest in free energy of the top and the two sides, with no tunnelling, diffusion or count of equivalent paths. Where two fragments meet, a constant is per site, and is to be multiplied by both coverages. The adsorbate's atoms vibrate harmonically on a rigid slab, with imaginary modes and those under 50 cm⁻¹ raised to that, which understates the entropy of what is loosely bound.", "°C": [200, 300, 400], "forward": {"rev-vdW-DF2_zero_point_change_to_the_top_eV": -0.05, "rev-vdW-DF2_prefactor_over_the_top_at_300_°C_per_s": "5.3e+12", "log10_rate_constant_per_s": {"rev-vdW-DF2": [11.8, 12.0, 12.2], "r²SCAN+rVV10": [10.6, 11.0, 11.3], "optB88-vdW": [12.6, 12.7, 12.7], "RPBE": [11.1, 11.4, 11.7], "range": [2.0, 1.7, 1.4], "range_without_RPBE": [2.0, 1.7, 1.4]}}, "backward": {"rev-vdW-DF2_zero_point_change_to_the_top_eV": -0.04, "rev-vdW-DF2_prefactor_over_the_top_at_300_°C_per_s": "8.7e+11", "log10_rate_constant_per_s": {"rev-vdW-DF2": [-1.9, 0.6, 2.3], "r²SCAN+rVV10": [-3.1, -0.4, 1.4], "optB88-vdW": [-0.5, 1.7, 3.2], "RPBE": [-5.0, -2.0, 0.1], "range": [4.5, 3.7, 3.1], "range_without_RPBE": [2.6, 2.1, 1.8]}}}, "in_rev-vdW-DF2": {"apart": {"MoP(PF3)4*": "Mo to 3 Mo and 1 N; F to 1 Mo (×2); P to 4 Mo", "MoP(PF3)3*": "Mo to 4 Mo and 1 N; P to 4 Mo", "PF3*": "F to 1 Mo; P to 2 Mo"}, "along_the_path": {"before": {"eV_against_the_top_on_the_structures_mesh": -0.91, "parting_Mo1–P3_Å": 3.25, "bonded": "Mo to 3 Mo and 1 N; F to 1 Mo (×3); P to 2 Mo; P to 4 Mo"}, "top": {"eV_against_the_top_on_the_structures_mesh": 0.0, "parting_Mo1–P3_Å": 3.95, "bonded": "Mo to 3 Mo and 1 N; F to 1 Mo (×4); P to 4 Mo"}, "after": {"eV_against_the_top_on_the_structures_mesh": -0.04, "parting_Mo1–P3_Å": 4.36, "bonded": "Mo to 3 Mo and 1 N; F to 1 Mo (×4); P to 4 Mo"}}, "at_the_top": {"bonds_to_the_slab_Å": {"Mo1–N(s)": [2.26], "Mo1–Mo(s)": [2.71, 3.11, 3.34], "F2–Mo(s)": [2.32], "F6–Mo(s)": [2.36], "F9–Mo(s)": [2.29], "F10–Mo(s)": [2.31], "P18–Mo(s)": [2.47, 2.52, 2.59, 2.61]}, "own_bonds_Å": {"F2–P3": 1.68, "P3–F4": 1.59, "P3–F5": 1.58, "Mo1–P7": 2.22, "F6–P7": 1.69, "P7–F8": 1.59, "P7–F9": 1.73, "Mo1–P11": 2.26, "F10–P11": 1.72, "P11–F12": 1.59, "P11–F13": 1.6, "Mo1–P15": 2.32, "F14–P15": 1.58, "P15–F16": 1.6, "P15–F17": 1.58, "Mo1–P18": 2.65}, "bader_charge_e": -1.49, "bader_charges_e": {"Mo1": 0.6, "F2": -0.8, "P3": 2.26, "F4": -0.78, "F5": -0.79, "F6": -0.8, "P7": 1.79, "F8": -0.79, "F9": -0.79, "F10": -0.8, "P11": 1.95, "F12": -0.79, "F13": -0.81, "F14": -0.8, "P15": 2.21, "F16": -0.8, "F17": -0.79, "P18": -0.79}, "work_function_eV": {"clean": 4.16, "with_it": 4.97}, "d_band_centre_of_the_bonded_atoms_when_clean_eV": -0.32, "largest_move_of_a_slab_atom_Å": 0.19, "wavenumbers_cm-1": "49i 29 36 45 50 52 57 68 75 78 87 95 101 123 123 132 145 153 181 200 208 210 216 219 224 256 277 282 305 312 314 323 326 339 356 361 373 378 439 461 476 490 496 504 552 581 752 765 781 784 805 810 815 849", "structure_Å": "Mo1 0.00 0.00 2.03; F2 3.07 -4.49 2.08; P3 2.01 -3.34 2.68; F4 2.82 -3.15 4.04; F5 0.95 -4.40 3.18; F6 -2.92 1.85 1.98; P7 -1.31 1.74 2.47; F8 -1.67 2.26 3.93; F9 -1.11 3.38 1.96; F10 3.31 0.10 2.04; P11 1.96 0.74 2.88; F12 2.56 0.39 4.31; F13 2.54 2.23 2.87; F14 -2.08 -1.11 4.47; P15 -0.57 -0.77 4.14; F16 0.03 -2.15 4.69; F17 -0.27 0.09 5.43; P18 -1.23 -2.23 1.30; Mo(s) 0.80 -2.35 -0.20; Mo(s) 0.86 1.84 -0.32; N(s) 0.94 -0.23 -0.01; Mo(s) -1.40 -0.32 -0.27; Mo(s) 3.05 -4.49 -0.24; Mo(s) -3.34 1.89 -0.34; Mo(s) -1.21 3.96 -0.25; Mo(s) 3.10 -0.23 -0.23; Mo(s) -3.28 -2.38 -0.28; Mo(s) -1.24 -4.36 -0.21"}}, "notes": ["Whatever has over nine atoms other than H is in a wider cell than the rest. Each energy is taken against its own cell's clean slab."], "doubts": ["Some of these results are doubtful; see the notes after them."], "notes_on_the_results": {"doubts": ["MoP(PF3)4* has a pose 0.79 eV lower in rev-vdW-DF2 that counts as broken, though its Mo–P distance is only 3.36 Å, so its energy depends on where a bond is taken to end."]}, "run_times": ["a search for a fragment's poses with the learned potential PET-MAD (180 atoms): 2,265 s on 16 vCPUs (AMD EPYC).", "a search for a step's saddles with the learned potential PET-MAD (180 atoms): 9,918 s on 16 vCPUs (Intel Xeon).", "rev-vdW-DF2 search for a saddle and its ends in our DFT code, with the learned potential PET-MAD choosing the steps, 2 runs (180 atoms): 1,692 to 3,545 s each on 16 vCPUs (AMD EPYC, Intel Xeon).", "rev-vdW-DF2 relaxation of a slab in our DFT code (162 atoms): 446 s on 16 vCPUs (Intel Xeon).", "rev-vdW-DF2 single point on a slab in our DFT code, with a search for lower electronic states, 3 runs (162 to 180 atoms): 199 to 798 s each on 16 vCPUs (AMD EPYC, Intel Xeon).", "r²SCAN+rVV10 single point on a slab in our DFT code, with a search for lower electronic states, 2 runs (162 to 180 atoms): 519 to 883 s each on 16 vCPUs (Intel Xeon).", "optB88-vdW single point on a slab in our DFT code, with a search for lower electronic states, 2 runs (162 to 180 atoms): 110 to 121 s each on 16 vCPUs (AMD EPYC).", "RPBE single point on a slab in our DFT code, with a search for lower electronic states, 2 runs (162 to 180 atoms): 101 to 104 s each on 16 vCPUs (Intel Xeon).", "searches for saddles and their ends with a learned potential, and not DFT (180 atoms): 57 s on one shared H100.", "rev-vdW-DF2 force constants of an adsorbate by finite differences in our DFT code, 3 runs (180 atoms): 1,513 to 2,591 s each on 16 vCPUs (AMD EPYC, Intel Xeon)."]}